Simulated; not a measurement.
{"formula": "Pd3Au2Al4", "space_group": "C2/m", "property": "Mössbauer parameters", "of": {"nucleus": "197Au"}, "method": {"name": "r²SCAN", "program": "dft", "known_error": "Those of linear gold(I) were 11 to 38% too small, and those of square-planar gold(III) up to 1.9 mm/s off, most of all where the measured one is near zero."}, "notes": ["Spin–orbit coupling is left out, which can move the gradients at and beside Au. In our tests it moved some heavy elements' by next to nothing, and Bi's in Bi₂Se₃ by over half.", "The line was fitted to shifts from −1.47 to +2.45 mm/s, so one outside that range may be further off."], "structure": {"cell": {"a": 7.521, "b": 4.355, "c": 8.251, "beta": 89.73}, "sites": [["Pd", "2a", 0, 0, 0], ["Pd", "4i", 0.3328, 0, 0.4155], ["Au", "4i", 0.3335, 0, 0.7803], ["Al", "4i", -0.0007, 0, 0.3347], ["Al", "4i", 0.3332, 0, 0.1056]], "relaxed_in": "r²SCAN", "starting_structure": "a calculated one from the Alexandria database"}, "values": {"sites": {"Au": {"isomer_shift_mm_per_s": null, "quadrupole_splitting_mm_per_s": -0.21, "Vzz_1e21_V_per_m2": -1.96, "asymmetry": 0.2, "Vzz_axis": "towards a neighbouring Al"}}}, "ground_state": {"method": "r²SCAN", "program": "dft", "energy_above_hull_meV_per_atom": 99, "magnetic_order": "none"}, "notes_on_the_results": {"notes": ["The parameters are for atoms at rest. Velocities are for the γ ray of 77.3 keV. The splitting has the sign of eQVzz, for the ground level's tabulated quadrupole moment Q of +547 mb (Stone, IAEA, INDC(NDS)-0833, 2021).", "At Au the isomer shift comes out as +2.49 mm/s.", "At Au, a coarser mesh of k-points changes the quadrupole splitting by 0.03 mm/s.", "By Löwdin's projections in the DFT code, Au's d orbitals hold 9.58 electrons, and dxy + dx²−y² − (dxz + dyz)/2 − dz² is −0.02, with z along the axis of Vzz. These counts move charge from anions to cations, so they compare only between sites with like neighbours, and to about 0.03 electron. A positive imbalance makes Vzz more positive, but uneven p orbitals, which aren't counted, often outweigh it.", "The isomer shift is against a source in Pt, from the density at the nucleus by a straight line that is fitted to the measured shifts of 12 sites. It misses those by nearly a fifth of their range, so the shift isn't given as a value.", "The remaining notes are on the crystal's structure and ground state.", "The crystal's structure is within 0.1 Å of space group P-3m1."]}, "run_times": {"this_property": ["r²SCAN single point with electric field gradients (9 atoms, 2,880 k-points): 44 s on 16 vCPUs (Intel Xeon).", "r²SCAN single point with electric field gradients on a coarser k-mesh as a check (9 atoms, 1,350 k-points): 98 s on 4 vCPUs (Intel Xeon).", "r²SCAN single point (9 atoms, 720 k-points): 5 s on 16 vCPUs (AMD EPYC).", "Together these used 20 vCPU-minutes."]}}